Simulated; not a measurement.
{"formula": "Cs2PO4", "space_group": "P2_1/m", "property": "magnetic ground state among collinear orders", "method": {"name": "r²SCAN+rVV10", "program": "dft", "known_error": "On insulators without a U in our tests, it told rightly whether a magnet has a net moment or is an antiferromagnet in 124 of 135, missed measured ordered moments by 0.4 μB on average, and gave an order to 9 of 22 that really have none. Its competing phases and elements may have used any of our builds. Put on one zero, their energies agreed within 0.13 meV per atom in nine of ten, but about one magnetic run in fifty ended in another state."}, "notes": ["The moments are spins alone, and a site's is that within a sphere whose radius is about 0.4 of its atom's shortest bond.", "A label such as O2 counts that element's sites, in the structure's order.", "Where the moments lie on non-metals, the gap in r²SCAN+rVV10 can be far narrower than a hybrid functional's."], "caution": "Some of these results are doubtful; see the notes after them.", "values": {"magnetic_order": "ferromagnetic", "kind_of_order_is_decided_in_this_method": false, "net_moment_μB_per_formula_unit": 1.0, "magnetisation_T": 0.076, "site_moments_μB": {"O2": 0.34, "O3": 0.21}, "list_of_orders": [{"order": "parallel spins", "energy_meV_per_magnetic_atom": 0}, {"order": "spins opposed in none of the O3–O3 pairs at 3.43 Å, none of the O2–O2 pairs at 3.83 Å and all of the O2–O3 pairs at 4.54 Å", "energy_meV_per_magnetic_atom": 0.0}, {"order": "spins opposed in all of the O3–O3 pairs at 3.43 Å, none of the O2–O2 pairs at 3.83 Å and none of the O2–O3 pairs at 4.54 Å", "energy_meV_per_magnetic_atom": 0.3}]}, "structure": {"cell": {"a": 6.362, "b": 6.441, "c": 8.019, "beta": 110.51}, "sites": [["Cs", "2e", 0.18, 0.25, 0.0238], ["Cs", "2e", 0.3564, 0.25, 0.5875], ["P", "2e", 0.7808, 0.25, 0.2361], ["O", "2e", 0.6065, 0.25, 0.3257], ["O", "2e", 0.672, 0.25, 0.0281], ["O", "4f", 0.0715, 0.5539, 0.7228]], "relaxed_in": "r²SCAN+rVV10", "starting_structure": "a calculated one from the Alexandria database"}, "ground_state": {"method": "r²SCAN+rVV10", "program": "dft", "energy_above_hull_meV_per_atom": 120}, "notes_on_the_results": {"notes": ["By their coarse meshes of k-points, the list's energies can be several meV off.", "The lowest orders that were compared lie within 1 meV per magnetic atom of each other, so in this method the crystal would order only below about 10 K, if at all, unless other pairs of spins couple more strongly.", "The crystal's relaxation moved far from the starting structure.", "The magnetic order is undecided, since the lowest states are too close to rank with confidence. One of them has opposed spins and no net moment, and the values are for another.", "This is the lowest state found from 32 collinear starts. The list's distances and energies, per magnetic atom, are from rougher runs with fewer k-points, on the structure relaxed from parallel spins. With the full k-points, and relaxed only where that promised a gain, the best other state lies within 0.1 meV per magnetic atom of it. The gap depends on the order: in r²SCAN+rVV10 and on the same k-points, another state, with opposed spins and no net moment, has a gap that is 0.06 eV wider. The list leaves out further states, from +0.3 up. The atoms that count as magnetic here are 3/4 of the O."]}}